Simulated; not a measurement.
{"formula": "HfZr2", "space_group": "Cmcm", "property": "optical response and colour of a metal", "method": {"name": "r²SCAN", "program": "dft", "known_error": "In our tests on 21 metals, its reflectance near 633 nm missed the measured one by 4 percentage points in the median, but by 19 to 28 in copper, TiN and AuAl₂, and in an earlier test by 38 in VN."}, "notes": ["The spectrum is that of independent particles, without local fields or spin–orbit coupling. The free electrons' damping isn't calculated, but taken as 0.1 eV. The transitions between bands are smeared by 0.1 eV, and their lifetimes, which would smooth peaks and dips, are left out.", "A reflectance is a flat surface's at normal incidence, and the colour is that of its mirror reflection in daylight. They and ε are means over polarisations. The film is free-standing and has that mean ε, and the sunlight is AM1.5G. The sphere is far smaller than the wavelength, and a value for a range is a mean over photon energy. The dip is the lowest clear local minimum from 390 to 750 nm, and its place is only rough.", "The lowest plasmon is taken as the first energy at which ε₁ rises through zero with an ε₂ under 2, or under 5 if that zero is sharp. The strongest peak of energy loss can lie far higher. Over 8 eV ε₁ often grazes zero, so the plasmon can be many eV wide, and another zero could have counted. Its energy hasn't been tested against measurement."], "structure": {"cell": {"a": 9.7, "b": 5.598, "c": 5.11}, "sites": [["Hf", "4c", 0, 0.1638, 0.25], ["Zr", "8g", 0.165, 0.6687, 0.25]], "relaxed_in": "r²SCAN", "starting_structure": "a calculated one from the Open Quantum Materials Database"}, "values": {"unscreened_plasma_energy_of_free_electrons_eV": 3.74, "least_unscreened_plasma_energy_over_polarisations_eV": 3.56, "polarisation_of_plasmon_and_onset": "along c", "lowest_plasmon_eV": 9.54, "interband_onset_eV": null, "reflectance_percent": {"450 nm": 60, "550 nm": 62, "633 nm": 60, "650 nm": 60}, "permittivity_at_633_nm": {"ε1": -0.61, "ε2": 28}, "dip_in_reflectance": {"wavelength_nm": 700, "reflectance_percent": 59}, "interband_ε2": {"0.5 eV": 32, "0.75 eV": 50, "1 eV": 43, "1.25 eV": 34, "1.5 eV": 36, "2 eV": 28, "3 eV": 17, "5 eV": 7.7}, "plasmonic_quality_−ε1/ε2_at_633_nm": 0.02, "colour_CIELAB": {"L*": 83, "a*": -2, "b*": 1, "C*": 2}, "sunlight_absorbed_by_an_opaque_piece_percent": 39, "daylight_through_a_10_nm_film_percent": 16, "width_of_hyperbolic_range_eV": 0.0, "absorption_of_a_small_sphere_in_water_um2_per_um3": {"400 to 700 nm": 11, "700 to 1350 nm": 3.8}, "mean_interband_ε2_from_800_to_2500_nm": 41}, "ground_state": {"method": "r²SCAN", "program": "dft", "energy_above_hull_meV_per_atom": 42, "magnetic_order": "none"}, "notes_on_the_results": {"notes": ["The free electrons' plasma energy is 3.74 eV (3.6 along a, 3.6 along b and 4.1 along c). The plasmon is given for light polarised along c, where the crystal conducts best. That polarisation's ε₁ first rises through zero at 0.41 eV, but with an ε₂ of 53 that is too damped to count as a plasmon. The lowest zero that is sharp, or has little loss, is the plasmon at 9.54 eV.", "Up to 8 eV, the mean ε₂ of the transitions between bands has a local peak of 52 at 0.8 eV. For light polarised along c, the ε₂ of the transitions between bands is already over 1 at 0.3 eV, the lowest energy that is looked at, so no onset is given. A clear window, in which it stays under 1 just above the plasmon, is looked for only where the plasmon lies under 5 eV.", "At 633 nm, by axis, ε is 7.2 + 26i along a, 6.6 + 27i along b and −16 + 32i along c. Depending on the polarisation, it reflects 54% along a, 55% along b and 71% along c, a contrast of 16 points by the unrounded values.", "The absorption of a small sphere of it in water has no strong, clear peak between 0.5 and 5 eV, but rises to 69 μm² per μm³ by 5 eV. The sphere's plasmon needs ε₁ near −3.5 and a small ε₂.", "From 1.60 eV to 2.35 eV, ε₁ is negative for one polarisation and positive for another, and that is the widest of several such stretches. But to count as hyperbolic it has to be larger in size than ε₂ in both, and no such range is 0.05 eV wide. Within that stretch it comes nearest at 1.84 eV, where ε is 6.9 + 25i along a, 7.6 + 25i along b and −18 + 40i along c.", "The remaining notes are on the crystal's structure and ground state.", "The crystal lies 42 meV per atom above another structure of this formula, one from OQMD in space group P6/mmm."]}, "run_times": {"this_property": ["r²SCAN single point with independent-particle optics (6 atoms, 448 k-points, 224-point k-mesh for the optics, 124 bands, k·p interpolation between the k-points): 2.5 min on 4 vCPUs (Intel Xeon)."]}}